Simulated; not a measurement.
{"formula": "La5Fe3In2", "space_group": "I2_13", "property": "orbital make-up of the electronic states", "method": {"name": "r²SCAN, with Löwdin's projections of the states", "program": "our DFT code", "known_error": "In our tests on 61 crystals, our DFT code and VASP agreed within 0.05 eV on a centre and 1 point on a share nine times in ten, but another choice of orbitals often changes a share by 10 to 60% of itself, and typically moves a centre by 0.1 eV, or by 0.3 for an early metal's d and 0.7 for a metal's p."}, "notes": ["Our DFT code projects the states on free atoms' orbitals, made orthogonal by Löwdin's method, and our own script averages over energy, so counts and shares are approximate.", "A shell's centre is the mean energy of the middle 80% of its filled states, over all its element's atoms, and its marks are the means around their 10% and 90% points. Its count includes its share of the bonds, so a formally empty shell has one too.", "Energies are from the Fermi level, and states are counted down to −12 eV, or −17 for La 5d, In 5s and In 5p. A shell may have gaps between its marks, so its centre is a mean and needn't be a level. Weight in a distant band can pull a mark far out, and the centre too.", "Densities of states are of both spins, and are converged to about 5%, except beside narrow peaks and in dips. Those at the Fermi level are averaged over about 0.1 eV, so beside a steep edge they take in its tail.", "The rest of the states lies in shells that aren't named, such as most elements' outer s, or in no orbital, as between the atoms. Most metals' empty p shells aren't projected on, so their neighbours' counts and shares take in part of that weight.", "The d shell of La is wide enough to take in part of the neighbours' states, so its weight in the filled states and at the Fermi level can be too high.", "The f shell of La is empty in the free atom, so its count is mixed in from other states, and its weight in the filled states and at the Fermi level depends much on the projection.", "These states are calculated without spin–orbit coupling, which would split In 5p.", "The remaining notes are on the crystal's structure and ground state.", "r²SCAN puts the magnetic metals Cr, Fe and Co too low in energy beside many of their compounds, so one that has been made can seem unstable, most of all where that element is among its competing phases.", "r²SCAN can give a metal moments that are too large, or that the real one lacks, and can choose the wrong order."], "caution": "The crystal's structure or ground state is in some doubt; see the notes after the results.", "values": {"filled_shells": {"La 5d": {"electrons_per_atom": 2.3, "centre_eV": -1.49, "lower_mark_eV": -3.9, "upper_mark_eV": -0.3}, "La 4f": {"electrons_per_atom": 0.2, "centre_eV": -1.02, "lower_mark_eV": -2.8, "upper_mark_eV": -0.2}, "Fe 3d": {"electrons_per_atom": 6.7, "centre_eV": -2.18, "lower_mark_eV": -3.1, "upper_mark_eV": -0.5}, "In 5s": {"electrons_per_atom": 1.2, "centre_eV": -5.71, "lower_mark_eV": -6.5, "upper_mark_eV": -3.0}, "In 5p": {"electrons_per_atom": 2.3, "centre_eV": -1.8, "lower_mark_eV": -3.4, "upper_mark_eV": -0.4}}, "states_at_the_fermi_level_per_eV_per_atom": 0.82, "mean_states_per_eV_per_atom_in_ranges_from_the_fermi_level": {"−1.5 to 0 eV": 1.17, "−0.3 to 0 eV": 0.97, "0 to 0.3 eV": 0.94, "0 to 1.5 eV": 1.03}, "shares_at_the_fermi_level_percent": {"La 5d": 41, "Fe 3d": 31, "In 5p": 11, "La 4f": 6, "the rest": 11}, "states_at_the_fermi_level_per_eV_per_atom_of_its_element": {"La 5d": 0.67, "La 4f": 0.091, "Fe 3d": 0.85, "In 5s": 0.02, "In 5p": 0.46}}, "structure": {"cell": {"a": 10.239}, "sites": [["La", "8a", 0.1016, 0.1016, 0.1016], ["La", "12b", 0.437, 0, 0.25], ["Fe", "12b", 0.8706, 0, 0.25], ["In", "8a", 0.2946, 0.2946, 0.2946]], "relaxed_in": "r²SCAN", "starting_structure": "a guess, made by putting other elements into a known structure and scaling its cell"}, "ground_state": {"method": "r²SCAN", "program": "our DFT code", "energy_above_hull_meV_per_atom": 284, "magnetic_order": "antiferromagnetic"}, "notes_on_the_results": {"notes": ["Within 1.5 eV of the Fermi level the density of states, per eV and atom and averaged over about 0.1 eV, is highest (1.42) at −0.80 eV. Within 1.5 eV of the Fermi level it is lowest (0.79) at the lower end of that range.", "The remaining notes are on the crystal's structure and ground state.", "A non-collinear magnetic order, of which none was calculated, is likely to be lower.", "In its magnetic order, a distortion strains the crystal by up to 1.0% and shifts atoms by up to 0.05 Å, which is averaged out in the structure that is given."]}, "run_times": {"this_property": ["Our DFT code, r²SCAN single point with density of states (40 atoms, 4×4×4 k-mesh, 7×7×7 k-mesh for the density of states, spin-polarised): 44 min on 16 vCPUs (AMD EPYC)."]}}